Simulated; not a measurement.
{"material": "amorphous C₆₁B₁₉H₁₂N₈ at 2.647 g/cm³", "nominal_atomic_percent": {"B": 19.0, "C": 61.0, "H": 12.0, "N": 8.0}, "how_its_cells_were_made": "Learned potentials (NEPs) cooled 6 melts of about 109 atoms (starting temperature 4000 K) at 8.8 to 140 K/ps, at the stated density. Of several coolings of each, the amorphous one of lowest energy was annealed by the learned potential PET-MAD. The amorphous ones were 5 from NEP89. VASP, in r²SCAN+rVV10 without spin, then relaxed each glass's atoms at 0 K. Springs hindered gas molecules from forming while it was hot. The density is an input. So fast a quench leaves far more dangling bonds than a real film has, and the composition may really crystallise or unmix.", "remarks": ["Some of these results are doubtful; see the notes after them."], "cell": "Number 5 of 5. One cell's values scatter about the glass's.", "atoms_in_the_cell": {"B": 22, "C": 68, "H": 13, "N": 9}, "structure": {"method": "A learned potential's quench, last relaxed in r²SCAN+rVV10 by our DFT code.", "cubic_cell_side_angstrom": 9.081, "positions_angstrom": {"B": [[7.38, 3.76, 5.53], [8.68, 6.03, 1.65], [5.23, 3.29, 4.62], [3.9, 1.22, 4.02], [0.3, 2.27, 5.89], [2.77, 4.48, 2.16], [2.13, 4.54, 8.05], [0.11, 1.14, 1.84], [8.09, 8.56, 5.87], [8.75, 8.16, 0.77], [4.77, 4.4, 0.22], [2.27, 2.26, 1.26], [4.29, 1.53, 8.9], [8.65, 8.04, 3.26], [8.24, 3.35, 1.58], [8.14, 5.33, 3.45], [4.2, 8.76, 7.18], [8.82, 5.71, 5.77], [7.16, 6.77, 7.61], [5.8, 8.22, 5.75], [3.84, 8.31, 0.18], [1.89, 0.96, 7.49]], "C": [[1.07, 1.56, 0.59], [3.13, 1.97, 6.86], [0.55, 6.63, 8.05], [2.11, 5.61, 2.87], [2.34, 8.02, 3.17], [2.53, 8.07, 4.58], [8.52, 5.89, 7.35], [1.2, 5.96, 5.24], [2.11, 6.9, 2.43], [0.33, 2.41, 8.56], [2.14, 7.07, 5.55], [5.03, 5.2, 2.96], [8.0, 2.19, 5.22], [8.02, 2.7, 0.06], [1.58, 5.17, 4.06], [0.76, 3.82, 8.13], [2.88, 0.36, 4.99], [7.2, 1.21, 5.99], [5.05, 5.9, 5.3], [1.21, 3.83, 4.2], [1.96, 6.09, 7.83], [4.72, 2.99, 1.7], [7.49, 3.83, 8.38], [8.17, 0.58, 7.06], [7.28, 1.4, 0.17], [7.12, 8.04, 8.73], [5.56, 0.92, 4.05], [4.0, 6.85, 8.8], [2.68, 9.05, 2.23], [2.67, 6.29, 0.07], [5.95, 3.36, 6.0], [1.87, 7.16, 0.98], [1.39, 3.03, 5.35], [5.41, 6.49, 2.5], [5.43, 3.24, 7.22], [0.35, 1.48, 7.2], [0.39, 6.84, 0.5], [7.54, 0.28, 8.38], [8.55, 4.53, 7.9], [3.8, 1.91, 1.28], [4.33, 4.28, 2.03], [6.21, 2.27, 3.57], [6.2, 9.04, 1.76], [6.41, 7.93, 0.89], [5.11, 4.87, 4.31], [5.16, 5.97, 0.09], [6.12, 0.57, 5.41], [5.88, 5.65, 7.85], [3.25, 0.57, 6.39], [6.06, 2.46, 2.08], [7.69, 2.28, 3.85], [2.44, 8.57, 0.83], [6.09, 4.15, 8.25], [5.81, 6.7, 1.2], [8.76, 2.37, 2.77], [1.62, 0.37, 8.98], [5.02, 7.29, 4.79], [2.71, 6.84, 6.79], [4.15, 2.63, 7.77], [5.0, 6.0, 6.73], [3.45, 1.06, 2.48], [0.93, 3.13, 3.04], [4.08, 7.12, 7.27], [3.5, 3.84, 8.46], [2.84, 2.96, 5.75], [5.78, 8.84, 3.09], [6.5, 1.25, 1.3], [5.5, 7.54, 3.45]], "H": [[3.32, 3.22, 3.82], [6.67, 3.34, 1.83], [1.97, 0.95, 4.77], [2.92, 3.34, 0.16], [3.95, 7.62, 4.69], [1.11, 3.67, 7.01], [0.58, 7.63, 7.6], [7.09, 6.73, 5.55], [0.21, 0.4, 4.54], [2.77, 5.34, 0.62], [3.18, 3.95, 6.08], [0.7, 8.82, 8.76], [1.47, 5.2, 6.01]], "N": [[8.21, 4.71, 2.04], [3.77, 2.69, 4.55], [8.4, 6.67, 2.96], [8.86, 8.86, 2.02], [7.05, 7.51, 6.22], [1.88, 3.35, 2.11], [4.51, 0.2, 8.5], [7.94, 4.96, 4.87], [8.77, 8.61, 4.6]]}}, "density": {"method": "It's an input.", "g_per_cm3": 2.65}, "pressure": {"method": "The static pressure at that density, in r²SCAN+rVV10 by our DFT code.", "known_error": "It was within 1.5 GPa of VASP's in 19 films. It depends on the quench, and isn't a prediction of a deposited film's stress.", "caution": "Some of these results are doubtful; see the notes after them.", "gpa": 10.0, "notes_on_the_results": {"caution": ["At this density the quenched network is strongly compressed, so the values below aren't those of a film that is free of stress."]}}, "thermal_conductivity": {"method": "Calculated by the harmonic theory of Allen and Feldman, in r²SCAN+rVV10 without spin, by our plane-wave PAW DFT code. That relaxed the cell's atoms again at its volume, to 0.003 eV/Å, and found its force constants by perturbation theory, at 500 eV and the k-point (¼, ¼, ¼). They were interpolated to 4×4×4 wavevectors, with the long-ranged forces of the Born charges. A mode's diffusivity sums its couplings to the others by the heat flux, and we gave that sum's delta function a Gaussian's standard deviation of 2.6 meV, which is four spacings of the lower half of the modes. The modes have Bose–Einstein statistics, and the structure is frozen at every temperature. Anharmonicity, the long free paths of sound waves, any electrons' heat and a film's interfaces are left out.", "known_error": "It failed its check, and can read far too low. For 17 films of silicon nitride, silicon and carbon at room temperature, it gave a median 0.7 of the measured value, and 0.4 to 1.0 for eight in ten. It told them apart no better than one constant does. Hydrogenated silicon came out at a third of the measured value, and a bulk diamond-like carbon at under a tenth. Three carbon films read 0.8 to 1.5 at room temperature, and 0.4 to 0.9 at 100 K.", "cautions": ["Some of these results are doubtful; see the notes after them."], "at_300_k_w_per_m_k": 1.92, "along_x_y_and_z_at_300_k_w_per_m_k": [1.48, 2.14, 2.15], "by_temperature_w_per_m_k": {"100 K": 0.454, "150 K": 0.853, "200 K": 1.25, "250 K": 1.62, "300 K": 1.92, "400 K": 2.38, "500 K": 2.69, "600 K": 2.89}, "notes_on_the_results": {"cautions": ["In this cell, halving or doubling the Gaussian changes the value at 100 K by 31%."]}}, "dielectric_response": {"method": "Perturbation theory in r²SCAN+rVV10 by our DFT code, on a shifted 2×2×2 mesh, with the ions' part from the harmonic modes at Γ. One soft mode can dominate that part in a cell.", "known_error": "These weren't checked against measurements, and defect levels in a quenched cell's gap can inflate them. In 16 cells the electronic constant was a median 7% above that of a method in VASP, and the static one 11%. In this cell, the program warned that the k-points may be too few for this response.", "electronic_dielectric_constant": 12.4, "static_dielectric_constant": 18.0, "mean_born_charges_e": {"B": 1.74, "C": -0.29, "H": 0.0, "N": -2.11}}, "notes_on_the_results": {"remarks": ["1 of the 6 melts ended with crystallites or stacked layers, and is left out."]}, "run_times": ["r²SCAN+rVV10 relaxation, perturbation theory with a field and Allen–Feldman sums in our DFT code (112 atoms): 456 s on 16 vCPUs (AMD EPYC)."]}